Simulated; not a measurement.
{"formula": "Sr4RhTaO8", "space_group": "Cmmm", "property": "Seebeck coefficient against doping and temperature", "of": {"carriers": "electrons"}, "method": {"name": "Boltzmann equation at a constant relaxation time, on r²SCAN's bands with spin–orbit coupling", "program": "The DFT code and BoltzTraP2 26.3.1", "known_error": "In our only tests with gaps over 1 eV in r²SCAN, on three oxides and TiCoSb, whose gaps reach 2.2 eV, it fell short of all 14 measured coefficients, typically by a third."}, "notes": ["BoltzTraP2 interpolated the bands from 234 k-points that symmetry leaves distinct, and misses further points near the edges by about 1 meV.", "Each mass is that of one parabolic band with as many electrons and the same conductivity or Seebeck coefficient.", "While one sign of carrier conducts, the coefficient depends on how the relaxation time changes with energy, and not on its length. The second set of values has scattering in proportion to the density of states, which in doped crystals missed measurements by more, nearly always falling short, and sometimes had the wrong sign.", "Doping only moves the Fermi level in the static crystal's bands, which is crude at 10²¹ per cm³. Phonon drag and polarons are left out, and whether the crystal can be so doped or so heated isn't calculated.", "The remaining notes are on the crystal's structure and ground state.", "In our tests on compounds of Rh, Ir, Pd, Pt or Au with oxygen or a halogen, the gap in r²SCAN was typically 30 to 50% narrower than HSE06's, which may itself be too wide."], "caution": "Some of these results are doubtful; see the notes after them.", "values": {"net_doping_per_cm3": [1e+18, 1e+19, 1e+20, 1e+21], "seebeck_coefficient_microvolt_per_K": {"300 K": [-511, -313, -119, -28], "600 K": [-572, -374, -178, -60], "900 K": [-616, -418, -223, -91]}, "seebeck_coefficient_with_scattering_by_density_of_states_microvolt_per_K": {"300 K": [-502, -304, -111, 33], "600 K": [-556, -358, -159, 23], "900 K": [-585, -386, -187, 0]}, "seebeck_coefficient_by_axis_microvolt_per_K": {"a": {"300 K": [-511, -313, -119, -27], "600 K": [-572, -374, -178, -59], "900 K": [-616, -418, -223, -91]}, "b": {"300 K": [-450, -254, -88, -225], "600 K": [-805, -634, -526, -322], "900 K": [-1083, -892, -685, -376]}, "c": {"300 K": [-511, -313, -119, -28], "600 K": [-572, -374, -178, -60], "900 K": [-616, -418, -223, -91]}}, "conductivity_over_relaxation_time_1e18_per_ohm_m_s": {"300 K": [0.059, 0.59, 5.7, 36], "600 K": [0.054, 0.54, 5.2, 35], "900 K": [0.05, 0.49, 4.8, 34]}, "conductivity_over_relaxation_time_by_axis_1e18_per_ohm_m_s": {"a": {"300 K": [0.088, 0.88, 8.5, 54], "600 K": [0.082, 0.82, 7.9, 53], "900 K": [0.074, 0.74, 7.2, 51]}, "b": {"300 K": [2.1e-06, 2e-05, 0.00013, 0.019], "600 K": [2.3e-06, 2.3e-05, 0.00026, 0.048], "900 K": [1.5e-05, 0.00015, 0.0019, 0.097]}, "c": {"300 K": [0.088, 0.88, 8.5, 53], "600 K": [0.081, 0.81, 7.8, 53], "900 K": [0.074, 0.74, 7.1, 50]}}, "fermi_level_above_the_conduction_band_bottom_eV": {"300 K": [-0.1, -0.04, 0.04, 0.35], "600 K": [-0.24, -0.12, 0.02, 0.33], "900 K": [-0.4, -0.22, -0.02, 0.29]}, "conductivity_mass_in_electron_masses": {"300 K": [0.48, 0.48, 0.5, 0.79], "600 K": [0.52, 0.52, 0.54, 0.8], "900 K": [0.57, 0.57, 0.59, 0.84]}, "seebeck_mass_in_electron_masses": {"300 K": [1.1, 1.1, 0.96, 0.92], "600 K": [0.92, 0.91, 0.85, 1.0], "900 K": [0.86, 0.86, 0.84, 1.1]}, "highest_power_factor_over_relaxation_time_1e10_W_per_m_K2_s": {"300 K": 8.9, "600 K": 17, "900 K": 28}, "doping_at_that_power_factor_per_cm3": {"300 K": 5e+19, "600 K": 1e+20, "900 K": 1e+21}, "seebeck_coefficient_at_that_power_factor_microvolt_per_K": {"300 K": -172, "600 K": -171, "900 K": -91}, "with_a_coefficient_of_at_least_100_microvolt_per_K": {"highest_power_factor_over_relaxation_time_1e10_W_per_m_K2_s": {"900 K": 26}, "doping_at_that_power_factor_per_cm3": {"900 K": 2e+20}, "seebeck_coefficient_at_that_power_factor_microvolt_per_K": {"900 K": -160}}, "gap_of_these_bands_eV": 1.92}, "structure": {"cell": {"a": 5.574, "b": 12.697, "c": 5.568}, "sites": [["Sr", "4i", 0, 0.3524, 0], ["Sr", "4j", 0, 0.1453, 0.5], ["Rh", "2a", 0, 0, 0], ["Ta", "2c", 0.5, 0, 0.5], ["O", "4i", 0, 0.1642, 0], ["O", "4j", 0, 0.34, 0.5], ["O", "8o", 0.2529, 0, 0.2539]], "relaxed_in": "r²SCAN", "starting_structure": "a guess, made by putting other elements into another crystal's structure, and relaxing or resizing it with learned potentials"}, "ground_state": {"method": "r²SCAN", "program": "dft", "energy_above_hull_meV_per_atom": 0, "magnetic_order": "none"}, "notes_on_the_results": {"notes": ["The bands have a gap of 1.92 eV, against a gap of 1.93 eV without spin–orbit coupling.", "Within 0.3 eV of their bottom, the conduction bands have minima at the zone-boundary point k = (0, 1, 0) (one valley). Here k is in the reciprocal axes of the conventional cell. Valleys with a barrier of under 15 meV between them count as one.", "The values without an axis are for grains of all orientations side by side. It can conduct under 5% as well along b as it does at best, so the coefficient there is of little use.", "The highest power factor is sought among the dopings of 10¹⁷ to 10²¹ per cm³ that give the coefficient the carriers' own sign, and leave the Fermi level within 0.5 eV of the gap. At 900 K it is still rising at one of those limits. At 900 K its coefficient is under 100 μV/K in size, so the carriers' own conduction of heat would leave a poor thermoelectric."]}, "run_times": {"this_property": ["r²SCAN+SOC single point with band energies, 3 runs (14 atoms, 48 k-points): from 29 s (bands at 42 k-points) to 45 s (bands at 99 k-points) on 16 vCPUs (AMD EPYC), summing to 1.9 min.", "BoltzTraP2, band interpolation and Boltzmann transport (14 atoms, 6 bands, 234 irreducible k-points): 4 s on 4 vCPUs (Intel Xeon).", "BoltzTraP2, band interpolation and search for valleys (14 atoms, 6 bands, 234 irreducible k-points): 3 s on 4 vCPUs (Intel Xeon).", "Together these used 31 vCPU-minutes."]}}